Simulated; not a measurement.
{"formula": "Ca2NiRh4As3", "space_group": "P-4m2", "property": "magnetic moments under pressure", "method": {"name": "r²SCAN, from cells of slightly less and more volume with the shape and atoms relaxed, at 0 K", "program": "dft", "known_error": "In our tests of r²SCAN on three strongly magnetic metals, the net moment's fall with pressure was within 12% of the measured one in two of them, but three times too small in YFe₂, and in 29 crystals whose d ln m/d ln V was 1 or more, another meta-GGA found no magnetic order in half, and typically differed by a factor of two in the rest."}, "notes": ["The remaining notes are on the crystal's structure and ground state.", "r²SCAN can give a metal moments that are too large, or that the real one lacks, and can choose the wrong order."], "structure": {"cell": {"a": 4.148, "c": 10.027}, "sites": [["Ca", "2g", 0, 0.5, 0.2414], ["Ni", "1a", 0, 0, 0], ["Rh", "1c", 0.5, 0.5, 0.5], ["Rh", "1d", 0, 0, 0.5], ["Rh", "2g", 0, 0.5, 0.8743], ["As", "1b", 0.5, 0.5, 0], ["As", "2g", 0, 0.5, 0.6373]], "relaxed_in": "r²SCAN", "starting_structure": "a calculated one from the Alexandria database"}, "values": {"log_moment_slope_with_log_volume": 1.61, "hydrostatic_bulk_modulus_GPa": 136}, "ground_state": {"method": "r²SCAN", "program": "dft", "energy_above_hull_meV_per_atom": 43, "magnetic_order": "ferromagnetic"}, "notes_on_the_results": {"notes": ["With 2% less and more volume (steps of 0.02 in ln V), and the shape and atoms relaxed, in the same magnetic order, the pressure changes by +2.84 and −2.58 GPa, which is a bulk modulus of 136 GPa. Each 1% of volume changes a by 0.39% and c by 0.21%.", "The integral of the spin density's size, which is 0.14 μB per atom, changes by −3.16% when squeezed and by +3.27% when stretched, so d ln m/d ln V is 1.61. The net moment changes by −0.012 and +0.010 μB per formula unit."]}, "run_times": {"this_property": ["r²SCAN relaxation in a fixed cell, 7 runs (10 atoms, 576 k-points, spin-polarised): from 30 s (1 step) to 95 s (4 steps) on 16 vCPUs (Intel Xeon), summing to 6.6 min."]}}